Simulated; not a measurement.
{"formula": "SrPd2GeSi", "space_group": "P4/nmm", "property": "band gap", "method": {"name": "HSE06, without phonons or spin–orbit coupling", "program": "dft", "known_error": "In our tests HSE06 closed several narrow gaps, of up to 0.3 eV, and an optical one of 0.75 eV. A zero can also be false where the real crystal has a lower symmetry."}, "values": {"band_gap_eV": 0.0}, "structure": {"origin_choice": 2, "cell": {"a": 4.358, "c": 10.067}, "sites": [["Sr", "2c", 0.25, 0.25, 0.2517], ["Pd", "2a", 0.75, 0.25, 0], ["Pd", "2c", 0.25, 0.25, 0.6379], ["Ge", "2b", 0.75, 0.25, 0.5], ["Si", "2c", 0.25, 0.25, 0.8833]], "relaxed_in": "r²SCAN", "starting_structure": "a calculated one from the Open Quantum Materials Database"}, "ground_state": {"method": "r²SCAN", "program": "dft", "energy_above_hull_meV_per_atom": 24, "band_gap_eV": 0.0, "magnetic_order": "none"}, "run_times": {"this_property": ["HSE06 single point with band energies (10 atoms, 72 k-points, bands at 4 k-points): 22 s on 16 vCPUs (AMD EPYC)."]}}